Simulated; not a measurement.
{"material": "amorphous As₁₇Se₈₃", "family": "selector and phase-change alloys", "design": {"base": "Se", "second": "As", "second_percent": 17, "third": null, "third_percent": 0, "fourth": null, "fourth_percent": 0}, "nominal_atomic_percent": {"As": 17.0, "Se": 83.0}, "method": "One cell of this glass, which learned potentials quenched from the melt and DFT then relaxed. One cell's values scatter about the glass's. The melts were cooled under a load, which was chosen to bring six trial glasses near their measured densities. So fast a quench leaves more disorder than a real glass has, and the composition may really crystallise or unmix. VASP then calculated the cells in r²SCAN+rVV10 at one k-point, without spin. A cell counts as relaxed if no force is over 0.15 eV/Å. A learned potential proposes how the ions follow a strain or a field, and directions in which it slides are pinned. That can leave one cell's modulus a fifth too high. The moduli are Voigt's averages, an upper bound. Neighbours are counted within 0.4 Å of the sum of their covalent radii but not across four-membered rings, and their means are over the atoms. The mean bond length averages each kind of bond's median. The formation energy is from the elements' crystals and molecules, whose runs had their own cutoff and k-meshes, with no correction. The electrons' responses are plain r²SCAN's. The spectrum is of independent electrons on a finer mesh, with the empty bands raised by HSE06's shift. Tauc's line is fitted where α is 100,000 to 400,000 per cm. The index is at 1550 nm, from that spectrum alone. The index leaves out the defects' absorption, below the Tauc gap or under 0.25 eV in r²SCAN. A nearly gapless cell's index can be a fifth from the others'.", "check_against_measurements": {"summary": "Against measurements on chalcogenide films and glasses, this method's mean error, and its root-mean-square error in a change, were: density 3% low and 4% (32 cases, and 1 with no value); Young's modulus 14% low and 20% (32 cases); index 7% high and 11% (18 cases); dielectric constant κ 4% high and 24% (8 cases, and 2 with no value); Tauc gap 22% low and 29% (27 cases). Over amorphous materials of all sorts, they were 1% high and 2% for 50 bond lengths, and 1% high and 13% for 53 coordination numbers. Between like materials the Tauc gap did no better than predicting no change. There were too few cases to judge dielectric constant κ. No formation energy or thermal conductivity was compared.", "properties": {"density": {"bar": "met", "least_change_taken_as_resolved": "10%"}, "Young's modulus": {"bar": "missed, with an error in a change of 20%, against a bar of 13% and 44% for predicting no change", "least_change_taken_as_resolved": "22%"}, "refractive index": {"bar": "missed, with an error in a change of 11%, against a bar of 3.5% and 22% for predicting no change", "least_change_taken_as_resolved": "13%"}, "mean bond length": {"bar": "missed, with an error in a change of 2.7% among films, against a bar of 2% and 22% for predicting no change", "least_change_taken_as_resolved": "4%"}, "mean coordination number": {"bar": "missed, with an error in a change of 13% (15% among films), against a bar of 10% and 69% for predicting no change", "least_change_taken_as_resolved": "17%"}}, "failed": {"Tauc gap, between like materials": "an error in a change of 29%, against a bar of 9% and 24% for predicting no change"}}, "atoms_in_the_cell": {"As": 16, "Se": 81}, "density_g_per_cm3": 4.223, "youngs_modulus_gpa": 11.251, "mean_coordination": 2.144, "mean_bond_length_angstrom": 2.384, "formation_energy_ev_per_atom": 0.041, "static_dielectric_constant": 9.622, "refractive_index": 2.674, "tauc_gap_ev": 1.615, "bulk_modulus_gpa": 10.022, "shear_modulus_gpa": 4.285, "electronic_dielectric_constant": 7.496, "hse06_gap_between_levels_at_gamma_ev": 0.881, "failures": [], "structure_from_the_learned_potential": {"cubic_cell_side_angstrom": 14.355, "positions_angstrom": {"As": [[8.617, 9.037, 14.352], [10.744, 3.513, 10.479], [4.127, 4.392, 7.641], [8.558, 14.271, 13.995], [12.616, 5.804, 0.607], [1.507, 7.952, 3.686], [11.032, 14.302, 10.899], [8.599, 13.489, 4.703], [5.078, 5.147, 4.374], [5.963, 6.947, 1.221], [10.081, 4.153, 2.648], [3.07, 10.946, 11.996], [3.273, 11.89, 8.572], [13.532, 1.096, 4.982], [4.659, 3.761, 14.167], [8.28, 1.336, 9.674]], "Se": [[8.756, 13.464, 10.36], [7.84, 8.553, 10.526], [1.978, 4.829, 6.636], [2.741, 0.809, 0.582], [9.47, 1.59, 7.528], [9.468, 9.248, 9.001], [3.597, 5.531, 9.706], [6.78, 6.873, 9.254], [1.418, 4.602, 9.709], [0.712, 11.535, 0.099], [7.039, 1.666, 13.146], [11.59, 7.657, 5.64], [12.458, 9.747, 6.225], [9.72, 11.359, 4.183], [11.327, 10.528, 1.474], [4.243, 13.805, 3.591], [2.04, 11.38, 2.013], [9.383, 4.469, 8.702], [8.315, 3.607, 13.496], [2.685, 3.498, 12.719], [2.903, 0.562, 5.134], [5.283, 6.18, 6.514], [3.785, 8.966, 10.813], [0.029, 2.495, 3.233], [5.078, 11.987, 4.812], [3.85, 2.513, 1.741], [9.343, 1.035, 1.639], [6.204, 11.795, 13.573], [5.295, 12.172, 9.855], [11.425, 12.728, 0.505], [13.354, 0.468, 8.291], [6.717, 13.091, 1.107], [1.212, 9.791, 12.981], [2.749, 4.521, 4.393], [10.818, 5.581, 11.745], [7.412, 4.755, 9.991], [13.821, 12.505, 7.911], [1.004, 7.735, 1.362], [9.791, 6.592, 2.526], [6.734, 7.8, 13.464], [0.732, 10.244, 3.621], [1.916, 2.262, 9.951], [6.7, 13.014, 6.143], [7.742, 2.358, 4.543], [12.156, 12.202, 11.389], [12.222, 9.148, 14.191], [10.001, 13.778, 6.661], [8.3, 10.968, 12.931], [3.94, 8.331, 3.831], [4.778, 9.062, 1.78], [4.913, 0.064, 10.379], [11.988, 13.995, 3.85], [13.117, 13.712, 1.747], [11.785, 7.585, 3.25], [13.019, 5.529, 12.587], [12.575, 5.448, 7.772], [7.491, 4.58, 1.068], [10.389, 8.568, 12.762], [7.178, 1.572, 2.357], [3.463, 9.482, 8.531], [5.504, 2.809, 5.029], [0.868, 13.709, 5.013], [13.55, 4.46, 4.237], [6.584, 9.373, 6.778], [11.35, 3.941, 4.766], [0.338, 8.324, 8.981], [1.715, 12.044, 10.351], [12.048, 11.544, 9.147], [11.702, 3.629, 0.983], [1.218, 1.234, 7.977], [0.352, 9.416, 6.786], [7.709, 8.365, 4.967], [12.816, 3.622, 9.253], [12.596, 7.399, 9.106], [0.635, 5.447, 0.978], [6.072, 1.172, 8.694], [3.943, 5.995, 0.347], [1.147, 2.18, 13.927], [8.176, 10.78, 7.741], [7.892, 10.083, 3.404], [10.875, 0.96, 13.008]]}}, "structure_relaxed_by_dft": {"cubic_cell_side_angstrom": 14.401, "positions_angstrom": {"As": [[8.655, 9.076, 0.117], [10.586, 3.697, 10.515], [3.531, 4.531, 7.546], [8.768, 14.223, 14.166], [12.708, 5.978, 0.427], [1.351, 8.081, 3.3], [11.044, 0.123, 10.908], [8.574, 13.475, 4.841], [5.348, 5.06, 4.649], [5.823, 6.97, 1.369], [10.215, 4.316, 2.609], [2.989, 10.986, 11.92], [3.654, 11.533, 8.503], [13.831, 1.322, 4.925], [4.878, 3.762, 14.136], [8.167, 1.3, 9.775]], "Se": [[8.796, 13.525, 10.544], [7.688, 8.422, 10.778], [2.017, 5.854, 6.223], [2.769, 0.879, 0.905], [9.37, 1.524, 7.617], [9.252, 8.794, 9.062], [3.225, 5.334, 9.782], [6.339, 6.684, 9.928], [1.022, 4.438, 9.806], [0.848, 12.07, 0.009], [7.233, 1.557, 13.345], [11.552, 7.821, 5.651], [12.581, 9.849, 6.242], [9.812, 11.406, 4.33], [11.309, 10.658, 1.529], [4.379, 14.08, 3.588], [2.08, 11.485, 1.911], [9.03, 4.524, 8.864], [8.837, 3.307, 13.672], [3.275, 2.904, 12.546], [3.008, 0.594, 5.254], [5.424, 5.926, 6.846], [3.649, 8.795, 11.092], [0.106, 2.524, 2.953], [5.094, 12.059, 4.527], [3.98, 2.702, 1.764], [9.485, 1.057, 1.783], [6.065, 11.858, 13.998], [5.488, 11.986, 10.04], [11.572, 12.899, 0.699], [13.181, 0.375, 7.945], [6.967, 13.195, 1.317], [0.854, 10.324, 12.865], [2.897, 4.651, 4.418], [10.79, 5.881, 11.585], [7.283, 4.649, 10.487], [13.69, 12.463, 7.872], [1.15, 7.929, 0.911], [9.929, 6.748, 2.462], [7.013, 7.492, 13.714], [0.614, 10.381, 3.378], [1.231, 2.117, 10.218], [6.646, 12.811, 6.12], [7.864, 2.421, 4.549], [12.308, 12.52, 11.428], [12.209, 9.348, 14.243], [9.825, 13.721, 6.903], [8.045, 10.966, 13.109], [3.755, 8.419, 3.735], [4.756, 9.106, 1.729], [4.938, 14.187, 10.604], [12.109, 14.223, 4.111], [13.267, 13.662, 2.089], [11.91, 7.666, 3.286], [12.978, 5.776, 12.426], [12.295, 5.551, 7.692], [7.816, 4.605, 0.841], [10.337, 8.891, 12.803], [7.33, 1.832, 2.268], [3.796, 9.128, 8.75], [5.681, 2.719, 5.259], [0.977, 13.841, 4.962], [13.78, 4.528, 3.986], [6.534, 9.121, 6.678], [11.59, 4.072, 4.611], [0.528, 8.101, 8.718], [1.841, 11.846, 10.01], [12.083, 11.504, 9.344], [11.766, 3.815, 0.845], [1.025, 1.09, 8.127], [0.433, 9.352, 6.612], [7.782, 8.321, 4.85], [12.503, 3.638, 9.059], [12.77, 7.411, 9.099], [0.72, 5.63, 0.606], [5.948, 0.973, 8.869], [3.994, 5.972, 0.141], [1.461, 2.154, 13.859], [8.126, 10.426, 7.813], [8.016, 10.161, 3.429], [11.045, 1.056, 13.063]]}}, "run_times": ["melt and quench on a learned NEP in LAMMPS, and an anneal on PET-MAD-S 1.6, 6 runs (97 to 104 atoms): 695 to 974 s each on 4 vCPUs (AMD EPYC, Intel Xeon).", "r²SCAN+rVV10 relaxation in VASP, 6 runs (97 to 104 atoms): 569 to 1,735 s each on 16 vCPUs (Intel Xeon).", "r²SCAN response to a field in VASP, with no result: 119 s on 16 vCPUs (AMD EPYC).", "r²SCAN+rVV10 elastic constants in VASP, 5 runs (97 to 104 atoms): 651 to 1,185 s each on 16 vCPUs (AMD EPYC, Intel Xeon).", "HSE06 levels in VASP, 3 runs (97 to 104 atoms): 146 to 251 s each on 16 vCPUs (AMD EPYC, Intel Xeon).", "r²SCAN optical spectrum in VASP, 3 runs (97 to 104 atoms): 524 to 769 s each on 16 vCPUs (AMD EPYC, Intel Xeon).", "r²SCAN response to a field in VASP, 2 runs (97 to 103 atoms): 1,177 to 1,914 s each on 16 vCPUs (AMD EPYC, Intel Xeon).", "r²SCAN+rVV10 force constants in VASP, 2 runs (97 to 103 atoms): 602 to 726 s each on 16 vCPUs (AMD EPYC)."]}